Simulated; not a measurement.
{"formula": "BaCa2MoN4", "space_group": "Pmn2_1", "property": "orbital make-up of the electronic states", "method": {"name": "r²SCAN, with Löwdin's projections of the states", "program": "our DFT code", "known_error": "In our tests on 61 crystals, our DFT code and VASP agreed within 0.05 eV on a centre and 1 point on a share nine times in ten, but another choice of orbitals often changes a share by 10 to 60% of itself, and typically moves a centre by 0.1 eV, or by 0.3 for an early metal's d and 0.7 for a metal's p."}, "notes": ["Our DFT code projects the states on free atoms' orbitals, made orthogonal by Löwdin's method, and our own script averages over energy, so counts and shares are approximate.", "A shell's centre is the mean energy of the middle 80% of its filled states, over all its element's atoms, and its marks are the means around their 10% and 90% points. Its count includes its share of the bonds, so a formally empty shell has one too.", "What a shell has below the lowest energy that is counted, as in the 2s bands of N, O and F, is left out, so its count can be short.", "Energies are from the valence-band top, and states are counted down to −12 eV, or −17 for Ba 5p. A shell may have gaps between its marks, so its centre is a mean and needn't be a level. Weight in a distant band can pull a mark far out, and the centre too.", "The shares of the highest filled and the lowest empty state are means over any states that are degenerate with them. Those within 0.3 eV can differ, since a flatter band nearby can outweigh that state.", "The rest of the states lies in shells that aren't named, such as most elements' outer s, or in no orbital, as between the atoms. Most metals' empty p shells aren't projected on, so their neighbours' counts and shares take in part of that weight.", "The empty d shells of Ba and Ca are projected on for the shares, and not for the counts.", "The d shells of Ba and Ca are wide enough to take in part of the neighbours' states, so their weight in the filled states can be too high.", "These states are calculated without spin–orbit coupling, which would split Ba 5p.", "The remaining notes are on the crystal's structure and ground state.", "The gap in r²SCAN is typically 20 to 30% too narrow, by our tests."], "structure": {"cell": {"a": 7.934, "b": 6.324, "c": 5.848}, "sites": [["Ba", "2a", 0, 0.1522, 0], ["Ca", "4b", 0.2448, 0.329, 0.489], ["Mo", "2a", 0, 0.8058, 0.4738], ["N", "2a", 0, 0.1014, 0.5115], ["N", "2a", 0, 0.7646, 0.1591], ["N", "4b", 0.1949, 0.6817, 0.5938]], "relaxed_in": "r²SCAN", "starting_structure": "a calculated one from the Alexandria database"}, "values": {"filled_shells": {"Ba 5p": {"electrons_per_atom": 5.9, "centre_eV": -11.78, "lower_mark_eV": -13.4, "upper_mark_eV": -10.9}, "Mo 4d": {"electrons_per_atom": 4.0, "centre_eV": -3.12, "lower_mark_eV": -4.8, "upper_mark_eV": -2.8}, "N 2p": {"electrons_per_atom": 4.4, "centre_eV": -1.63, "lower_mark_eV": -3.2, "upper_mark_eV": -0.3}}, "shares_within_0.3_eV_of_the_valence_band_top_percent": {"N 2p": 87, "Ca 3d": 6, "Ba 5d": 3, "the rest": 4}, "shares_within_0.3_eV_of_the_conduction_band_bottom_percent": {"Mo 4d": 27, "Ca 3d": 24, "Ba 5d": 21, "N 2p": 12, "the rest": 15}, "shares_of_the_highest_filled_state_percent": {"N 2p": 89, "Ca 3d": 5, "Ba 5d": 1, "the rest": 5}, "shares_of_the_lowest_empty_state_percent": {"Ca 3d": 30, "Ba 5d": 25, "Mo 4d": 23, "N 2p": 17, "the rest": 4}}, "ground_state": {"method": "r²SCAN", "program": "our DFT code", "energy_above_hull_meV_per_atom": 58, "magnetic_order": "none"}, "notes_on_the_results": {"notes": ["The highest energy at which Ba 5p holds most of the states is −11.11 eV, and the next band begins 7.55 eV above that.", "The remaining notes are on the crystal's structure and ground state.", "The crystal lies 58 meV per atom above another structure of this formula, one built by analogy with a form of BaCa₂WN₄, in space group Pbca."]}, "run_times": {"this_property": ["Our DFT code, r²SCAN single point with density of states, 2 runs (16 atoms, 80 k-points, 630-point k-mesh for the density of states): 46 to 48 s each on 16 vCPUs (AMD EPYC).", "Of these, the runs added for the analysis of the shells (methods run: r²SCAN) used 13 vCPU-minutes.", "Of these, the runs added for the analysis of the band edges (methods run: r²SCAN) used 12 vCPU-minutes.", "A calculation may also rest on runs that weren't added for it."]}}